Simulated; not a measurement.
{"formula": "SmBO3", "space_group": "P-1", "property": "large polarons", "method": {"name": "r²SCAN, by Fröhlich's model and Feynman's solution of it, from the band masses, the Born charges and the vibrations at Γ", "program": "our DFT code", "known_error": "In our tests on six simple semiconductors and halides, the electrons' coupling lay within 20% of the value that follows from measurements in five (listed by Devreese, arXiv:cond-mat/0004497) and was half of it in CuCl (whose measured phonon we took from memory), and holes, edges of d or f bands and compounds of Pb, Bi or Po weren't tested; none of those tests used our PAW files with 4f in the core."}, "notes": ["With 4f held in the core, the band edges are those of the other electrons, and the real crystal may have a 4f level between them.", "Masses are in electron masses, at the polar phonons' energy from each band edge, and α is the Fröhlich coupling. The model leaves out short-range forces, which can trap a carrier whatever its α.", "Here k is in the reciprocal vectors of the cell that is given.", "The remaining notes are on the crystal's structure and ground state.", "A measured crystal that otherwise matches it is reported with a distortion to a lower symmetry, which the calculated one lacks.", "A real form can lie above another if it is made at high pressure or temperature. DFT can also misrank two forms, as r²SCAN puts rutile above anatase, and hcp Co above bcc.", "Sm is calculated as trivalent, with its 4f electrons held in the core, so their moment and levels are left out. Its PAW file is pslibrary's, regenerated with an added f projector that was set by agreement with VASP.", "Sm's empty 4f level may really lie below the conduction band, and narrow the gap.", "The gap in r²SCAN is usually too narrow, unless a real 4f level lies inside it."], "caution": "Some of these results are doubtful; see the notes after them.", "values": {"electron_frohlich_coupling": null, "electron_polaron_binding_meV": null, "electron_polaron_mass_m_e": null, "hole_frohlich_coupling": 5.59, "hole_polaron_binding_meV": null, "hole_polaron_mass_m_e": null, "mean_longitudinal_polar_phonon_meV": 59}, "structure": {"cell": {"a": 6.234, "b": 6.487, "c": 6.492, "alpha": 93.09, "beta": 107.91, "gamma": 107.44}, "sites": [["Sm", "2i", 0.0589, 0.3455, 0.271], ["Sm", "2i", 0.4377, 0.2178, 0.8133], ["B", "2i", 0.0228, 0.7861, 0.2405], ["B", "2i", 0.4905, 0.2712, 0.2763], ["O", "2i", 0.0304, 0.0261, 0.7706], ["O", "2i", 0.0891, 0.3636, 0.6464], ["O", "2i", 0.1499, 0.717, 0.1281], ["O", "2i", 0.3752, 0.3845, 0.1279], ["O", "2i", 0.3781, 0.8343, 0.7971], ["O", "2i", 0.4541, 0.2661, 0.4708]], "relaxed_in": "r²SCAN", "starting_structure": "a measured one from the Crystallography Open Database"}, "ground_state": {"method": "r²SCAN", "program": "our DFT code", "energy_above_hull_meV_per_atom": 10, "magnetic_order_without_4f_moments": "none"}, "notes_on_the_results": {"notes": ["ε∞ is 3.44 and ε₀ is 11.6, and 1/ε∞ − 1/ε₀, as a mean over directions, is 0.205. The longitudinal polar modes that screen most lie between 31 and 173 meV. One mean stands for them only roughly.", "Electrons, at a point near k = (−0.37, 0.07, 0.53): the conductivity mass is 2.6, and α uses ⟨√m⟩² = 3.0. Summed over the polar modes, α is 5.84, and with a mean phonon of 58 meV the length √(ħ/2mω) is 4.7 Å. The polaron is bound by 377 meV, and its mass is 25. With the band's anisotropy, the coupling is taken to add to the polaron's mass as α = 6.52 would in a round band. By direction and band, the masses run from about 1.6 to 10 or more, so one mass stands for them only roughly. The polaron's binding and mass are unsure, since so strongly coupled a carrier may well trap itself and hop, which a large polaron's model doesn't describe. None of these numbers for the electrons counts as a value, since in r²SCAN another valley at a point near k = (0.5, −0.5, 0), or a flat stretch of the band, lies within 0.05 eV of their edge, and the model leaves that out.", "Holes, at Γ: the conductivity mass is 2.4, and α uses ⟨√m⟩² = 2.7. Summed over the polar modes, α is 5.59, and with a mean phonon of 58 meV the length √(ħ/2mω) is 4.9 Å. The polaron is bound by 355 meV, and its mass is 21. With the band's anisotropy, the coupling is taken to add to the polaron's mass as α = 6.35 would in a round band. By direction and band, the masses run from about 1.4 to 9.1 or more, so one mass stands for them only roughly. The polaron's binding and mass count as no value, since so strongly coupled a carrier may well trap itself and hop, which a large polaron's model doesn't describe.", "The remaining notes are on the crystal's structure and ground state.", "The crystal's relaxation began in space group P1 with 20 atoms in the primitive cell, and ended within 0.03 Å of the higher symmetry of space group P-1.", "The crystal lies 10 meV per atom above another structure of this formula, one built by analogy with a form of GdBO₃, in space group C2/c."]}, "run_times": {"this_property": ["Our DFT code, r²SCAN DFPT Γ-point phonons, permittivity and Born charges with their ground state (20 atoms, 48 k-points): 15 min on 16 vCPUs (AMD EPYC).", "Our DFT code, r²SCAN single point with band energies, 3 runs (20 atoms, 48 k-points): from 8 s (bands at 22 k-points) to 15 s (bands at 393 k-points) on 16 vCPUs, summing to 37 s.", "Our DFT code, r²SCAN single point with band energies, 2 runs (20 atoms, 48 k-points): 26 s (bands at 7 k-points) and 27 s (bands at 1 k-point) on 4 vCPUs (Intel Xeon).", "Together these used 4.2 vCPU-hours."]}}